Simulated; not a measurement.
{"formula": "As2P", "space_group": "P1", "property": "orbital make-up of the electronic states", "method": {"name": "r²SCAN, with Löwdin's projections of the states", "program": "our DFT code", "known_error": "In our tests on 61 crystals, our DFT code and VASP agreed within 0.05 eV on a centre and 1 point on a share nine times in ten, but another choice of orbitals often changes a share by 10 to 60% of itself, and typically moves a centre by 0.1 eV, or by 0.3 for an early metal's d and 0.7 for a metal's p."}, "notes": ["Our DFT code projects the states on free atoms' orbitals, made orthogonal by Löwdin's method, and our own script averages over energy, so counts and shares are approximate.", "A shell's centre is the mean energy of the middle 80% of its filled states, over all its element's atoms, and its marks are the means around their 10% and 90% points. Its count includes its share of the bonds, so a formally empty shell has one too.", "Energies are from the valence-band top, and states are counted down to −17 eV. A shell may have gaps between its marks, so its centre is a mean and needn't be a level. Weight in a distant band can pull a mark far out, and the centre too.", "The shares of the highest filled and the lowest empty state are means over any states that are degenerate with them. Those within 0.3 eV can differ, since a flatter band nearby can outweigh that state.", "The rest of the states lies in shells that aren't named, such as most elements' outer s, or in no orbital, as between the atoms."], "structure": {"cell": {"a": 5.046, "b": 5.837, "c": 5.847, "alpha": 110.35, "beta": 106.21, "gamma": 107.22}, "sites": [["As", "1a", 0, 0, 0], ["As", "1a", 0.1992, 0.8985, 0.6466], ["As", "1a", 0.4364, 0.4371, 0.3532], ["As", "1a", 0.7426, 0.1939, 0.473], ["P", "1a", 0.2568, 0.5302, 0.6934], ["P", "1a", 0.7166, 0.2312, 0.879]], "relaxed_in": "r²SCAN", "starting_structure": "a calculated one from the Alexandria database"}, "values": {"filled_shells": {"As 4s": {"electrons_per_atom": 1.8, "centre_eV": -10.6, "lower_mark_eV": -14.2, "upper_mark_eV": -3.9}, "As 4p": {"electrons_per_atom": 3.2, "centre_eV": -3.66, "lower_mark_eV": -9.6, "upper_mark_eV": -1.1}, "P 3p": {"electrons_per_atom": 3.3, "centre_eV": -3.63, "lower_mark_eV": -9.7, "upper_mark_eV": -1.0}}, "shares_within_0.3_eV_of_the_valence_band_top_percent": {"As 4p": 55, "P 3p": 31, "As 4s": 7, "the rest": 7}, "shares_within_0.3_eV_of_the_conduction_band_bottom_percent": {"As 4p": 60, "P 3p": 17, "As 4s": 9, "the rest": 13}, "shares_of_the_highest_filled_state_percent": {"As 4p": 53, "P 3p": 34, "As 4s": 7, "the rest": 6}, "shares_of_the_lowest_empty_state_percent": {"As 4p": 70, "As 4s": 10, "P 3p": 7, "the rest": 13}}, "ground_state": {"method": "r²SCAN", "program": "our DFT code", "energy_above_hull_meV_per_atom": 65, "magnetic_order": "none"}, "notes_on_the_results": {"notes": ["The remaining notes are on the crystal's structure and ground state.", "Another structure of this formula, one from Alexandria in space group Cm, whose strongest bonds, judged by their lengths, form layers, lies 21 meV per atom below the crystal.", "At its size, the gap in r²SCAN is typically 20 to 40% too narrow, by our tests, and can be under half the real one."]}, "run_times": {"this_property": ["Our DFT code, r²SCAN single point with density of states (6 atoms, 252 k-points, 1,573-point k-mesh for the density of states): 32 s on 16 vCPUs (AMD EPYC)."]}}